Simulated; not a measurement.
{"formula": "ZrNiSn", "space_group": "F-43m", "property": "a calculation that gave no result", "of": "relaxed structure and ground state", "method": {"name": "AM05", "program": "VASP 6.6.1", "in_general": "The crystal is relaxed with density functional theory in VASP, a plane-wave PAW code, using AM05, a GGA functional, with spin. DFT starts from a learned potential's guess (PET-MAD or PET-OMat) where that lies near the starting structure, and from the starting structure too where the guess goes far. A few collinear magnetic orders are tried wherever a moment survives, and the relaxation keeps the starting symmetry unless such an order lowers it. All this is at 0 K, for perfectly ordered crystals, without zero-point energy, spin–orbit coupling, a Hubbard U or long-range dispersion forces. VASP gives the energies, forces and stresses, and our own optimiser moves the atoms and the cell, with the stress corrected for the finite cutoff."}, "notes": ["Its times may leave out other runs that it had begun."], "structure": {"relaxed_in": null, "starting_structure": "a calculated one from the Materials Project", "before_relaxation": {"space_group": "F-43m", "cell": {"a": 6.115}, "sites": [["Zr", "4a", 0, 0, 0], ["Ni", "4c", 0.25, 0.25, 0.25], ["Sn", "4b", 0.5, 0.5, 0.5]]}}, "notes_on_the_results": {"notes": ["The electrons did not reach self-consistency."]}, "run_times": {"this_calculation": ["VASP, AM05 single point, with its SCF unconverged, 2 runs (3 atoms, 5×5×5 k-mesh, spin-polarised, light settings): 6.9 to 7.3 min each on 16 vCPUs.", "VASP, check of an input that wasn't run, unfinished: 2 s on 16 vCPUs (Intel Xeon).", "Together these used 3.8 vCPU-hours."]}}